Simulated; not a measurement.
{"formula": "Sr2CaMg", "space_group": "P4mm", "property": "surface energy and work function", "of": {"face": "(0 0 1)", "terminations": ["Sr, with Ca at 2.90 Å beneath it as cut", "Sr, with Mg at 2.19 Å beneath it as cut"]}, "method": {"name": "r²SCAN on a slab", "program": "dft", "known_error": "In our r²SCAN tests, work functions were 0.2 eV too low on average and up to 0.7 (37 faces of 16 crystals), and five elements' mean surface energies within 21% of measurement; compounds' are untested."}, "notes": ["The surface stress is rough: in our test on one face of a metal, it went from 0.8 to 1.9 N/m with the mesh and the thickness.", "The cut breaks 23.2 Sr–Sr (4.38 Å) bonds per nm², for the two new faces together.", "The slab's two sides differ, so its energy and stress are their means, and any pair of numbers is in the order of the terminations.", "The slab is bare and stoichiometric. A learned potential (PET-OMat) chose its cut and starting positions, from which r²SCAN relaxed it, with its middle held. A reconstruction may have been missed, and no other thickness was tried."], "caution": "Some of these results are doubtful; see the notes after them.", "values": {"mean_surface_energy_J_per_m2": 0.38, "work_function_eV": [2.63, 2.78], "mean_tensile_surface_stress_averaged_over_directions_N_per_m": 0.3, "outer_atoms_move_out_from_slab_middle_A": [{"Sr": -0.1}, {"Sr": 0.03}]}, "structure": {"cell": {"a": 4.15, "c": 10.137}, "sites": [["Sr", "1a", 0, 0, 0], ["Sr", "1b", 0.5, 0.5, 0.321], ["Ca", "1a", 0, 0, 0.6069], ["Mg", "1b", 0.5, 0.5, 0.7844]], "relaxed_in": "r²SCAN", "starting_structure": "a calculated one from the Alexandria database", "slab": {"atoms": 8, "thickness_A": 20.3, "surface_cell": {"a": 4.15, "b": 4.15, "gamma": 90.0}}}, "ground_state": {"method": "r²SCAN", "program": "dft", "energy_above_hull_meV_per_atom": 38, "magnetic_order": "none"}, "notes_on_the_results": {"notes": ["The atoms of so soft a crystal can stay where the learned potential left them, with forces under the limit, so the outer atoms' moves are unsure."]}, "run_times": {"this_property": ["The learned potential PET-OMat, first guess at the structure, which DFT may not use (4 atoms): 10 s on 4 vCPUs (AMD EPYC).", "The learned potential PET-OMat, screening and relaxations of candidate slabs, 3 runs (at most 112 atoms): from 42 s (1 face) to 2.2 min (14 faces) on 16 vCPUs (AMD EPYC), summing to 3.7 min.", "r²SCAN relaxation in a fixed cell, 5 runs (cell with vacuum): from 9 s (8 atoms, 81 k-points, 4 steps) to 1.8 min (32 atoms, 18 k-points, 5 steps) on 16 vCPUs, summing to 4.5 min.", "r²SCAN single point, 4 runs: from 46 s (8 atoms, 196 k-points, cell with vacuum) to 58 s (4 atoms, 1,190 k-points) on 4 vCPUs (Intel Xeon), summing to 3.3 min.", "r²SCAN single point, 6 runs: from 16 s (8 atoms, 672 k-points) to 2.3 min (32 atoms, 42 k-points, cell with vacuum) on 16 vCPUs, summing to 5.4 min.", "Together these used 3.9 vCPU-hours.", "These runs were for 5 cuts of its faces together."]}}